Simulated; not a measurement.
{"material": "amorphous Hf₀.₈Ti₀.₂O₂ on monolayer MoS₂", "family": "amorphous insulators on monolayer channels", "design": {"channel": "MoS2", "host": "Hf", "guest": "Ti", "share": 0.2, "nitrogen": 0}, "what": "one periodic stack of amorphous Hf₀.₈Ti₀.₂O₂ and monolayer MoS₂, with two interfaces", "formula": "Hf28Mo12Ti7H8O74S24", "method": "A stack is periodic, with one perfect trigonal prismatic sheet of 12 formula units between the two faces of a film of the insulator. The film was melted and quenched alone by the learned potential PET-MAD, with every mass set to 25 u, and four hydrogens on each face, which extra anions balance (two H₂O in an oxide). Restraints kept it within 21 Å, the anions apart, and each hydrogen on an anion near its face. That potential, with D3's dispersion, laid the sheet on the film and set the stack's height. Then r²SCAN+rVV10 relaxed its atoms for up to about eight steps at Γ, and r²SCAN at one other k-point lined up the sheet and the film's middle by the potentials at their atoms. The insulator's edges are medians over 6 cells of the glass alone, which PET-MAD quenched and r²SCAN relaxed. They are from PBE0 with 1/ε∞ of exact exchange, in one snapshot of PET-MAD's zero-point and 300 K vibrations. The sheet is cut from the 2H crystal, as r²SCAN+rVV10 relaxes that. Its edges are the free sheet's in HSE06, each moved as spin–orbit coupling moves r²SCAN's. The code is our DFT code, but for the crystal, the spin–orbit shifts and the glass's ε∞, which are VASP's.", "check_against_measurements": {"summary": "This method failed its check, against 20 barriers for holes by photoemission on MoS₂ and WS₂ of one or more layers. A change of insulator was 1.31 eV off (root mean square), where 0.5 was allowed and predicting no change gives 1.28. The values were 1.0 eV off, and the worst, one each of TiO₂ and ZnO, 2.5 eV. Three changes of channel on silica were 0.95 eV off, against 0.57. Six conduction edges by internal photoemission were from 0.4 eV too low to 1.4 eV too high. These figures are from before hydrogen was tethered to the anions in the melt. The channel's gap, which the barrier for electrons subtracts, is unchecked, as are the density, the permittivity and the bonds.", "properties": {}}, "caveats": ["The barriers rest on the dipoles of the film's faces, which the potential and the assumed amount of hydrogen set, and the standard errors leave that out. The potential feels no long-range field, and nothing keeps a film unpolarised. So a stack's barriers are for the film's middle, between faces whose own can differ by 2 eV. An insulator that is grown on a sheet may meet it quite differently, and its screening of the sheet's gap isn't included.", "A stack has a gap if r²SCAN gives it over 0.3 eV at its one k-point. The others are averaged in, and the mean is unsound if they are the majority.", "By our own rule, a cell is partly crystallised if its cations' strongest Bragg peak is over half a perfect crystal's. Glassy ones have 0.15 to 0.4 of it, and some lie between.", "The hybrid's gaps of these glasses can miss those of real films by about 2 eV either way. Silica's is 9.9 eV against a measured 8.9 (Afanas'ev and Stesmans, 2000).", "The quick quench leaves defects in some films, such as molecules of water, or silicon with under four anions."], "against_photoemission": "This very pair wasn't compared. In the check's HfO₂ on multilayer MoS₂, the barrier for holes is 0.19 eV above the median of 2 series of measurements (whose values span 0.2 eV). This design may miss by another amount.", "this_stack": {"electron_barrier_ev": 1.79, "hole_barrier_ev": 1.713, "r2scan_gap_at_one_k_point_ev": 2.116}, "mean_of_all_stacks": {"electron_barrier_ev": 1.716, "hole_barrier_ev": 1.788, "percent_with_a_gap": 100.0}, "partly_crystallised": false, "strongest_bragg_peak_of_the_cations": 0.196, "closest_pair_across_without_hydrogen": {"atoms": "S–O", "angstrom": 2.9}, "hydrogens_on_no_anion": 0, "quench_ps": 13.8, "structure_from_learned_potential": {"lattice_angstrom": [[11.0, 0.0, 0.0], [-5.5, 9.526, 0.0], [0.0, 0.0, 22.471]], "sites_fractional": [["Mo", 0.1605, 0.6807, 0.0724], ["S", 0.8265, 0.3475, 0.0029], ["S", 0.8283, 0.3501, 0.1384], ["Mo", 0.3264, 0.0136, 0.0728], ["S", 0.9947, 0.682, 0.0032], ["S", 0.9939, 0.6806, 0.1417], ["Mo", 0.1613, 0.1807, 0.0724], ["S", 0.8282, 0.8461, 0.0042], ["S", 0.8277, 0.8479, 0.1421], ["Mo", 0.3268, 0.5131, 0.0728], ["S", 0.9942, 0.1794, 0.0027], ["S", 0.9944, 0.1815, 0.141], ["Mo", 0.4927, 0.8474, 0.0731], ["S", 0.1622, 0.5151, 0.0028], ["S", 0.16, 0.5136, 0.1413], ["Mo", 0.4933, 0.347, 0.0726], ["S", 0.1605, 0.0137, 0.0035], ["S", 0.1609, 0.0149, 0.1421], ["Mo", 0.6606, 0.6799, 0.073], ["S", 0.3274, 0.3473, 0.0033], ["S", 0.327, 0.3471, 0.1419], ["Mo", 0.8269, 0.0136, 0.0723], ["S", 0.4934, 0.6812, 0.0046], ["S", 0.4934, 0.6803, 0.1421], ["Mo", 0.6586, 0.1793, 0.0721], ["S", 0.327, 0.8475, 0.0035], ["S", 0.326, 0.8473, 0.1421], ["Mo", 0.8271, 0.5163, 0.0718], ["S", 0.4924, 0.18, 0.0031], ["S", 0.4934, 0.1806, 0.1418], ["Mo", 0.9949, 0.8474, 0.0731], ["S", 0.6595, 0.5136, 0.0033], ["S", 0.6604, 0.5133, 0.1418], ["Mo", 0.9955, 0.3475, 0.0712], ["S", 0.659, 0.0132, 0.0038], ["S", 0.66, 0.0137, 0.1416], ["O", 0.8216, 0.9991, 0.7678], ["O", 0.2571, 0.1882, 0.2899], ["O", 0.9902, 0.1821, 0.6958], ["O", 0.0372, 0.9428, 0.4589], ["Ti", 0.0296, 0.5411, 0.3821], ["Hf", 0.6582, 0.027, 0.5971], ["Ti", 0.3747, 0.1483, 0.331], ["O", 0.958, 0.6082, 0.7035], ["O", 0.6018, 0.3638, 0.8157], ["O", 0.3756, 0.8179, 0.7267], ["O", 0.3822, 0.2472, 0.5197], ["O", 0.0271, 0.9198, 0.5812], ["Hf", 0.9959, 0.7867, 0.6423], ["O", 0.4315, 0.9486, 0.5893], ["O", 0.0563, 0.4601, 0.6459], ["O", 0.0313, 0.7111, 0.4071], ["Hf", 0.8958, 0.2208, 0.78], ["Hf", 0.6772, 0.0383, 0.4456], ["Hf", 0.7781, 0.3381, 0.5037], ["O", 0.4111, 0.2753, 0.3928], ["O", 0.6343, 0.6658, 0.883], ["O", 0.8201, 0.3172, 0.7254], ["O", 0.1768, 0.7487, 0.6331], ["O", 0.2776, 0.3654, 0.4564], ["O", 0.7769, 0.9637, 0.8942], ["O", 0.6247, 0.3514, 0.6834], ["O", 0.1528, 0.9183, 0.7094], ["O", 0.25, 0.699, 0.4923], ["O", 0.8831, 0.4504, 0.3332], ["Hf", 0.046, 0.0508, 0.7407], ["O", 0.4147, 0.1288, 0.729], ["O", 0.555, 0.2354, 0.3001], ["Hf", 0.5269, 0.4781, 0.4238], ["O", 0.3022, 0.4573, 0.2941], ["O", 0.6526, 0.0844, 0.7919], ["Hf", 0.9843, 0.748, 0.7734], ["O", 0.3626, 0.613, 0.5789], ["Hf", 0.3208, 0.3924, 0.5468], ["O", 0.9934, 0.1726, 0.2898], ["O", 0.9093, 0.8458, 0.7063], ["Hf", 0.88, 0.7671, 0.4138], ["O", 0.9043, 0.885, 0.3387], ["O", 0.5977, 0.7451, 0.779], ["O", 0.6745, 0.3685, 0.5736], ["O", 0.3003, 0.5421, 0.711], ["O", 0.2505, 0.2339, 0.7315], ["O", 0.0846, 0.1645, 0.5151], ["Hf", 0.5669, 0.5431, 0.8034], ["O", 0.5053, 0.4935, 0.7186], ["O", 0.0007, 0.9227, 0.8162], ["Hf", 0.9129, 0.9551, 0.5242], ["O", 0.8174, 0.2512, 0.6016], ["O", 0.072, 0.2038, 0.8059], ["O", 0.3622, 0.4494, 0.8268], ["Ti", 0.333, 0.6038, 0.3414], ["O", 0.3597, 0.122, 0.6189], ["Hf", 0.1433, 0.5976, 0.5695], ["O", 0.6795, 0.2268, 0.421], ["O", 0.9391, 0.5205, 0.5566], ["O", 0.2282, 0.2967, 0.6222], ["Ti", 0.428, 0.0979, 0.5454], ["Hf", 0.4099, 0.29, 0.6724], ["Ti", 0.1661, 0.2785, 0.3187], ["O", 0.1253, 0.4246, 0.3738], ["O", 0.7466, 0.0776, 0.3558], ["Hf", 0.6787, 0.5506, 0.55], ["Hf", 0.5902, 0.9096, 0.7396], ["Hf", 0.3478, 0.9541, 0.673], ["O", 0.5153, 0.5649, 0.5042], ["O", 0.8117, 0.9531, 0.4338], ["Hf", 0.467, 0.6175, 0.6592], ["Hf", 0.2692, 0.8598, 0.4128], ["Hf", 0.0658, 0.3173, 0.4563], ["O", 0.5916, 0.0588, 0.6795], ["O", 0.3875, 0.9668, 0.3349], ["Ti", 0.2231, 0.3703, 0.7737], ["O", 0.598, 0.8275, 0.6559], ["O", 0.1277, 0.4075, 0.5401], ["O", 0.0798, 0.1698, 0.3934], ["O", 0.4967, 0.4727, 0.6075], ["O", 0.0827, 0.4269, 0.7738], ["O", 0.8012, 0.2104, 0.2538], ["O", 0.4526, 0.7506, 0.2933], ["O", 0.4689, 0.8847, 0.4337], ["Hf", 0.7879, 0.8493, 0.8309], ["O", 0.8607, 0.1941, 0.4846], ["Hf", 0.4458, 0.7219, 0.4904], ["O", 0.2215, 0.6846, 0.3596], ["Hf", 0.1515, 0.605, 0.7243], ["O", 0.8562, 0.0457, 0.5918], ["O", 0.9675, 0.4441, 0.4512], ["Hf", 0.6147, 0.2267, 0.7523], ["O", 0.1223, 0.6953, 0.7955], ["Hf", 0.0132, 0.2519, 0.6139], ["Hf", 0.2232, 0.1335, 0.4548], ["Hf", 0.7244, 0.2529, 0.3345], ["O", 0.6114, 0.1269, 0.5231], ["O", 0.6248, 0.8893, 0.5226], ["O", 0.6781, 0.4524, 0.4712], ["O", 0.2324, 0.0155, 0.3838], ["O", 0.4377, 0.6204, 0.4085], ["O", 0.8626, 0.2644, 0.8625], ["O", 0.6914, 0.6185, 0.3825], ["Hf", 0.8239, 0.4287, 0.6447], ["O", 0.7897, 0.656, 0.8069], ["O", 0.3043, 0.9951, 0.4878], ["Ti", 0.8991, 0.0353, 0.3577], ["O", 0.8043, 0.7377, 0.5029], ["O", 0.8053, 0.6213, 0.6207], ["H", 0.8842, 0.1956, 0.2613], ["H", 0.82, 0.2709, 0.2192], ["H", 0.4892, 0.7366, 0.2566], ["H", 0.4383, 0.9297, 0.3134], ["H", 0.5696, 0.677, 0.9082], ["H", 0.9421, 0.3355, 0.884], ["H", 0.6595, 0.3786, 0.8504], ["H", 0.8, 0.0609, 0.8915]]}, "structure_after_r2scan": {"lattice_angstrom": [[11.0, 0.0, 0.0], [-5.5, 9.526, 0.0], [0.0, 0.0, 22.471]], "sites_fractional": [["Mo", 0.1308, 0.6787, 0.0712], ["S", 0.7967, 0.3462, 0.0015], ["S", 0.7976, 0.3474, 0.1387], ["Mo", 0.2973, 0.0122, 0.0715], ["S", 0.9647, 0.6803, 0.0017], ["S", 0.9647, 0.6791, 0.1411], ["Mo", 0.1314, 0.179, 0.0711], ["S", 0.7982, 0.8445, 0.0032], ["S", 0.7977, 0.8461, 0.1416], ["Mo", 0.2971, 0.5116, 0.0714], ["S", 0.9642, 0.178, 0.0013], ["S", 0.9649, 0.1791, 0.1399], ["Mo", 0.4641, 0.846, 0.0714], ["S", 0.1315, 0.5125, 0.0013], ["S", 0.1302, 0.5114, 0.1407], ["Mo", 0.4642, 0.3455, 0.0717], ["S", 0.1307, 0.0118, 0.0019], ["S", 0.1316, 0.0133, 0.1413], ["Mo", 0.6312, 0.6786, 0.072], ["S", 0.2981, 0.3456, 0.0017], ["S", 0.2972, 0.3453, 0.1411], ["Mo", 0.7972, 0.0119, 0.0712], ["S", 0.4645, 0.679, 0.0024], ["S", 0.4638, 0.6788, 0.141], ["Mo", 0.6298, 0.1782, 0.0711], ["S", 0.2974, 0.8458, 0.0019], ["S", 0.2972, 0.8453, 0.141], ["Mo", 0.7977, 0.514, 0.0711], ["S", 0.4635, 0.1788, 0.0018], ["S", 0.464, 0.1785, 0.1411], ["Mo", 0.9649, 0.846, 0.0722], ["S", 0.6302, 0.512, 0.0021], ["S", 0.631, 0.5122, 0.1414], ["Mo", 0.9647, 0.3457, 0.0704], ["S", 0.6305, 0.0121, 0.0017], ["S", 0.6303, 0.012, 0.1408], ["O", 0.8299, 0.9979, 0.7662], ["O", 0.2665, 0.1886, 0.2915], ["O", 0.0027, 0.1854, 0.6966], ["O", 0.0468, 0.9418, 0.4607], ["Ti", 0.0391, 0.5404, 0.3829], ["Hf", 0.6692, 0.0296, 0.5972], ["Ti", 0.3834, 0.1474, 0.3324], ["O", 0.9674, 0.6074, 0.7038], ["O", 0.6101, 0.3641, 0.8152], ["O", 0.3845, 0.8181, 0.7263], ["O", 0.3915, 0.2477, 0.5208], ["O", 0.0327, 0.9216, 0.5832], ["Hf", 0.0041, 0.7856, 0.6426], ["O", 0.4423, 0.9493, 0.5892], ["O", 0.067, 0.461, 0.646], ["O", 0.0409, 0.7111, 0.4077], ["Hf", 0.9034, 0.2188, 0.7798], ["Hf", 0.6883, 0.0387, 0.4449], ["Hf", 0.7874, 0.3392, 0.5038], ["O", 0.4196, 0.2752, 0.3939], ["O", 0.6349, 0.6703, 0.8818], ["O", 0.8289, 0.316, 0.7249], ["O", 0.185, 0.7507, 0.6325], ["O", 0.2877, 0.3663, 0.4569], ["O", 0.7817, 0.9673, 0.8913], ["O", 0.6328, 0.3511, 0.6835], ["O", 0.1609, 0.9188, 0.7095], ["O", 0.2597, 0.6996, 0.4927], ["O", 0.8929, 0.4492, 0.334], ["Hf", 0.055, 0.0488, 0.7413], ["O", 0.4234, 0.1281, 0.729], ["O", 0.5637, 0.2335, 0.301], ["Hf", 0.5359, 0.4795, 0.4245], ["O", 0.3172, 0.46, 0.2971], ["O", 0.6624, 0.0844, 0.7915], ["Hf", 0.9897, 0.7446, 0.7745], ["O", 0.3717, 0.6146, 0.5801], ["Hf", 0.3299, 0.3932, 0.5472], ["O", 0.0053, 0.1752, 0.2904], ["O", 0.9167, 0.8416, 0.7076], ["Hf", 0.8903, 0.7684, 0.4149], ["O", 0.9178, 0.8858, 0.3394], ["O", 0.6055, 0.7433, 0.776], ["O", 0.6832, 0.3685, 0.5737], ["O", 0.3089, 0.5423, 0.7111], ["O", 0.2581, 0.2308, 0.7319], ["O", 0.094, 0.1649, 0.515], ["Hf", 0.5725, 0.5412, 0.8038], ["O", 0.5105, 0.4903, 0.7196], ["O", 0.0062, 0.9205, 0.8162], ["Hf", 0.9204, 0.956, 0.5249], ["O", 0.8271, 0.2529, 0.6016], ["O", 0.0793, 0.2009, 0.8062], ["O", 0.3682, 0.4478, 0.8272], ["Ti", 0.3463, 0.6083, 0.3423], ["O", 0.3683, 0.1209, 0.619], ["Hf", 0.1522, 0.598, 0.5697], ["O", 0.691, 0.2279, 0.4207], ["O", 0.9484, 0.5223, 0.5573], ["O", 0.2385, 0.2965, 0.6226], ["Ti", 0.4386, 0.099, 0.5455], ["Hf", 0.4175, 0.289, 0.6725], ["Ti", 0.1777, 0.2806, 0.3204], ["O", 0.1331, 0.4232, 0.3744], ["O", 0.7566, 0.0781, 0.3553], ["Hf", 0.6879, 0.5508, 0.5508], ["Hf", 0.5984, 0.9098, 0.7386], ["Hf", 0.355, 0.9536, 0.6728], ["O", 0.5244, 0.5656, 0.505], ["O", 0.8233, 0.9538, 0.4332], ["Hf", 0.4761, 0.6181, 0.6601], ["Hf", 0.2785, 0.8591, 0.4139], ["Hf", 0.0754, 0.3173, 0.4569], ["O", 0.6016, 0.0604, 0.6793], ["O", 0.3983, 0.9663, 0.3372], ["Ti", 0.2302, 0.3675, 0.7737], ["O", 0.6069, 0.8284, 0.655], ["O", 0.1372, 0.4076, 0.5406], ["O", 0.0895, 0.169, 0.3939], ["O", 0.5061, 0.4737, 0.6083], ["O", 0.0903, 0.4244, 0.7736], ["O", 0.8139, 0.2138, 0.2528], ["O", 0.4661, 0.7573, 0.295], ["O", 0.4795, 0.8853, 0.435], ["Hf", 0.7937, 0.8495, 0.8298], ["O", 0.8705, 0.1934, 0.4847], ["Hf", 0.4569, 0.724, 0.4921], ["O", 0.2311, 0.6839, 0.3608], ["Hf", 0.1589, 0.6027, 0.7252], ["O", 0.8668, 0.0483, 0.5931], ["O", 0.9787, 0.4456, 0.4527], ["Hf", 0.6233, 0.2257, 0.7519], ["O", 0.13, 0.694, 0.7958], ["Hf", 0.0234, 0.254, 0.6148], ["Hf", 0.2322, 0.1327, 0.4559], ["Hf", 0.734, 0.2522, 0.3343], ["O", 0.6218, 0.1278, 0.5228], ["O", 0.6385, 0.8914, 0.5229], ["O", 0.6862, 0.4522, 0.4716], ["O", 0.2406, 0.0145, 0.3848], ["O", 0.4477, 0.6228, 0.4099], ["O", 0.8724, 0.2683, 0.8619], ["O", 0.7002, 0.6213, 0.3841], ["Hf", 0.8311, 0.428, 0.6455], ["O", 0.7951, 0.6548, 0.8084], ["O", 0.3141, 0.9959, 0.4885], ["Ti", 0.9099, 0.0352, 0.3571], ["O", 0.813, 0.7387, 0.5038], ["O", 0.8133, 0.6209, 0.6215], ["H", 0.8967, 0.199, 0.2607], ["H", 0.8343, 0.2784, 0.2197], ["H", 0.5021, 0.7431, 0.2581], ["H", 0.4491, 0.9289, 0.3157], ["H", 0.5676, 0.6859, 0.9031], ["H", 0.9509, 0.3396, 0.8839], ["H", 0.6714, 0.3808, 0.8489], ["H", 0.8031, 0.0642, 0.8911]]}, "definitions": "The barrier for holes is the channel's valence edge less the insulator's, and that for electrons is the insulator's conduction edge less the channel's. By our own rule, the glass's valence edge passes over one filled level for every 20 anions, which in oxides usually puts it 0.2 to 0.7 eV under the highest, and with nitrogen can put it further. Its conduction edge passes over up to as many empty levels that are spread over fewer than ten atoms.", "run_times": ["r²SCAN and HSE06 on the channel in our DFT code, 2 runs (3 to 12 atoms): 8 to 30 s each on 16 vCPUs (AMD EPYC, Intel Xeon).", "melt, quench and vibrations of the glass with PET-MAD, 6 runs (105 atoms): 1,038 to 2,885 s each on 4 vCPUs (AMD EPYC, Intel Xeon).", "r²SCAN relaxation of the glass in our DFT code, 6 runs (105 atoms): 262 to 854 s each on 16 vCPUs (AMD EPYC, Intel Xeon).", "levels of the glass in our DFT code, once with HSE06 and twice with dielectric-dependent PBE0, 6 runs (105 atoms): 416 to 771 s each on 16 vCPUs (AMD EPYC, Intel Xeon).", "melt and quench of the film with PET-MAD, 16 runs (117 atoms): 1,261 to 2,644 s each on 4 vCPUs (AMD EPYC).", "relaxation of the sheet on the film with PET-MAD and D3, 16 runs (153 atoms): 411 to 846 s each on 4 vCPUs (AMD EPYC).", "r²SCAN+rVV10 relaxation of the stack in our DFT code, 16 runs (153 atoms): 72 to 217 s each on 16 vCPUs (AMD EPYC, Intel Xeon)."]}